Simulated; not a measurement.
{"formula": "Ba3ZnO4", "space_group": "R-3c", "property": "Seebeck coefficient against doping and temperature", "of": {"carriers": "holes"}, "method": {"name": "Boltzmann equation at a constant relaxation time, on HSE06's bands with spin–orbit coupling, as our own script fitted them to its levels and r²SCAN's", "program": "The DFT code and BoltzTraP2 26.3.1"}, "notes": ["BoltzTraP2 interpolated the bands from 92 k-points that symmetry leaves distinct, and misses further points near the edges by about 1 meV.", "Each mass is that of one parabolic band with as many holes and the same conductivity or Seebeck coefficient.", "The values without an axis are for grains of all orientations side by side.", "While one sign of carrier conducts, the coefficient depends on how the relaxation time changes with energy, and not on its length. The second set of values has scattering in proportion to the density of states, which in doped crystals missed measurements by more, nearly always falling short, and sometimes had the wrong sign.", "Doping only moves the Fermi level in the static crystal's bands, which is crude at 10²¹ per cm³. Phonon drag and polarons are left out, and whether the crystal can be so doped or so heated isn't calculated.", "The remaining notes are on the crystal's structure and ground state.", "The gap in r²SCAN is typically 20 to 30% too narrow, by our tests."], "caution": "Some of these results are doubtful; see the notes after them.", "values": {"net_doping_per_cm3": [1e+18, 1e+19, 1e+20, 1e+21], "seebeck_coefficient_microvolt_per_K": {"300 K": [662, 465, 273, 108], "600 K": [757, 558, 361, 174], "900 K": [803, 604, 407, 213]}, "seebeck_coefficient_with_scattering_by_density_of_states_microvolt_per_K": {"300 K": [556, 360, 183, 59], "600 K": [681, 483, 289, 117], "900 K": [745, 547, 350, 165]}, "seebeck_coefficient_by_axis_microvolt_per_K": {"a": {"300 K": [660, 462, 271, 105], "600 K": [752, 554, 356, 168], "900 K": [797, 599, 401, 207]}, "c": {"300 K": [672, 475, 284, 119], "600 K": [774, 576, 378, 192], "900 K": [822, 623, 425, 232]}}, "conductivity_over_relaxation_time_1e18_per_ohm_m_s": {"300 K": [0.017, 0.17, 1.7, 15], "600 K": [0.014, 0.14, 1.3, 12], "900 K": [0.011, 0.11, 1.1, 10]}, "conductivity_over_relaxation_time_by_axis_1e18_per_ohm_m_s": {"a": {"300 K": [0.021, 0.21, 2.0, 18], "600 K": [0.016, 0.16, 1.6, 14], "900 K": [0.013, 0.12, 1.2, 11]}, "c": {"300 K": [0.01, 0.1, 1.0, 9.5], "600 K": [0.0089, 0.089, 0.88, 8.3], "900 K": [0.0078, 0.078, 0.78, 7.5]}}, "fermi_level_below_the_valence_band_top_eV": {"300 K": [-0.12, -0.06, 0.0, 0.09], "600 K": [-0.32, -0.2, -0.08, 0.06], "900 K": [-0.54, -0.36, -0.18, 0.01]}, "conductivity_mass_in_electron_masses": {"300 K": [1.6, 1.6, 1.7, 1.9], "600 K": [2.1, 2.1, 2.1, 2.3], "900 K": [2.6, 2.6, 2.6, 2.8]}, "seebeck_mass_in_electron_masses": {"300 K": [3.7, 3.7, 3.8, 4.0], "600 K": [3.8, 3.8, 3.8, 3.8], "900 K": [3.7, 3.7, 3.7, 3.6]}, "highest_power_factor_over_relaxation_time_1e10_W_per_m_K2_s": {"300 K": 19, "600 K": 36, "900 K": 46}, "doping_at_that_power_factor_per_cm3": {"300 K": 6e+20, "600 K": 1e+21, "900 K": 1e+21}, "seebeck_coefficient_at_that_power_factor_microvolt_per_K": {"300 K": 146, "600 K": 174, "900 K": 213}, "gap_of_these_bands_eV": 3.46}, "structure": {"cell": {"a": 7.904, "c": 16.534}, "sites": [["Ba", "18e", 0.4118, 0, 0.25], ["Zn", "6a", 0, 0, 0.25], ["O", "6b", 0, 0, 0], ["O", "18e", 0.7624, 0, 0.25]], "relaxed_in": "r²SCAN", "starting_structure": "a calculated one, made by putting other elements into a structure from the Materials Project or the Crystallography Open Database and relaxing it with the learned potential PET-OMat"}, "ground_state": {"method": "r²SCAN", "program": "dft", "energy_above_hull_meV_per_atom": 27, "magnetic_order": "none"}, "notes_on_the_results": {"notes": ["The bands are r²SCAN's, corrected by a fit to HSE06's own levels at 34 k-points. Near the edges the fit misses a point that is left out of it by about 4 meV, on average.", "The bands have a gap of 3.46 eV, against a gap of 2.51 eV in r²SCAN with spin–orbit coupling.", "Within 0.3 eV of their top, the valence bands have maxima at Γ (one valley), at Γ (one valley, 0.02 eV lower), at a point near k = (0.23, 0.53, 0.5) (6 valleys, 0.22 eV lower), at Γ (one valley, 0.27 eV lower) and further off at other points. Here k is in the reciprocal axes of the conventional cell. Valleys with a barrier of under 15 meV between them count as one.", "The highest power factor is sought among the dopings of 10¹⁷ to 10²¹ per cm³ that give the coefficient the carriers' own sign, and leave the Fermi level within 0.5 eV of the gap. At 600 and 900 K it is still rising at one of those limits."], "on_the_method": {"known_error": "In our only tests with gaps over 1 eV in r²SCAN, on three oxides and TiCoSb, whose gaps reach 2.2 eV, it fell short of all 14 measured coefficients, typically by a third."}}, "run_times": {"this_property": ["r²SCAN+SOC single point with band energies, 4 runs (16 atoms, 50 k-points): from 13 s (bands at 4 k-points) to 45 s (bands at 84 k-points) on 16 vCPUs (AMD EPYC), summing to 91 s.", "Gaussian-process model of a hybrid's correction to the bands, 3 runs: 1 to 2 s each on 4 vCPUs (Intel Xeon), summing to 4 s.", "HSE06+SOC single point with band energies, 2 runs (16 atoms, 16 k-points, light settings): 3.4 min (bands at 12 k-points) and 4.2 min (bands at 18 k-points) on 16 vCPUs (AMD EPYC).", "BoltzTraP2, band interpolation and Boltzmann transport (16 atoms, 13 bands, 92 irreducible k-points): 4 s on 4 vCPUs (Intel Xeon).", "BoltzTraP2, band interpolation and search for valleys (16 atoms, 13 bands, 92 irreducible k-points): 2 s on 4 vCPUs (Intel Xeon).", "Together these used 2.5 vCPU-hours."]}}